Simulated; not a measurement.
{"title": "A matched pair for the selective deposition of Ru: Ru(C₆H₆)(chd), with no inhibitor, on Mo(110) and on SiO₂", "precursor": "Ru(C₆H₆)(chd) [(benzene)(1,3-cyclohexadiene)ruthenium]", "co-reactant": "H₂ [hydrogen]", "series": ["Selective deposition: Ru(C₆H₆)(chd) [(benzene)(1,3-cyclohexadiene)ruthenium], with no inhibitor, on two surfaces. The first is each member in turn, and the second is amorphous SiO₂ with 4.1 OH per nm²", "Selective deposition: each precursor, with no inhibitor, on two surfaces. The first is bare Mo(110), and the second is amorphous SiO₂ with 4.1 OH per nm²"], "method": "Plane-wave PAW DFT, on periodic slabs. Learned potentials quenched any glass and proposed the poses and paths, and r²SCAN+rVV10 refined the lowest, so it gives the structures, bond lengths and charges. The other functionals' energies are single points on those structures, with hybrids only where the slab has a gap. A lower pose or path may exist, and only a few sorts of first reaction were searched.", "known_errors": "Such calculations failed our test of whether they predict a measured selectivity. A kinetic rule, which we fixed beforehand, turned their energies into a call of growth on one surface, on the other, or with no selectivity. It was right for 22 of 50 published cases (44%), where always saying “no selectivity” is right for 25. Of the 25 selective cases it got 6 and had 3 backwards, and it called 9 of the other 25 selective. Where all the functionals agreed it was right for 19 of 38. On 24 further cases it got 11, as does that same guess. This tests the slabs, the energies and that rule together, and says nothing of any one energy's accuracy. The simpler comparisons of rates that are given here weren't tested themselves, and neither they nor the methods' agreement should be read as a forecast of whether or where a film grows. Each surface is one small, ideal patch, which is taken to stay as it is. A rate is that of the most reactive site that was found, however scarce, so a face with few such sites can seem as reactive as one with many. Steps, grain boundaries, dirt, later reactions, the precursor's decomposition in the gas and the growth of nuclei are left out, so a ratio of first steps' rates isn't a film's selectivity. This method's transition states missed our check against measurements: r²SCAN+rVV10 put 18 of 19, mostly of small molecules on silicon and metals, lower against the gas than experiments do, and was off by 0.38 eV on average (76% of their mean size, or 3.7 decades in a rate at 250 °C), and rev-vdW-DF2 by 0.30 eV (59%). A second check judged r²SCAN+rVV10's mean errors by pass marks that we fixed beforehand. Its measurements are mostly of small molecules, and its desorptions mostly of weakly bound ones, near 200 K. The 55 free-energy barriers to desorption from metals were 22% off, mostly too high, which passes, but is no better than guessing one value for all (rev-vdW-DF2 was 30% off, mostly too low, and misses). Without Au and Ag r²SCAN+rVV10's error is 32%, which would miss. The 31 on bare oxides and graphite were 18% off, which passes (rev-vdW-DF2 was 29% off, and misses). The 20 prefactors of desorption were 1.5 decades off, mostly too high, which only just passes, but is no better than guessing one value for all. The 16 free-energy barriers to a first reaction on metals were 26% off, mostly too low, which misses (rev-vdW-DF2 was 26% off, mostly too low, and misses). The 14 free-energy barriers to a layer's decomposition on metals were 51% off, mostly too high, which misses, and is no better than guessing one value for all (rev-vdW-DF2 was 50% off, and misses). The worst was four times too high, in a perfect layer that left its fragments no free site, and 3 more layers gave no value. The 10 chances that a precursor reacts at a collision were 4.2 decades off, too high in 8, which misses, and is no better than guessing one value for all (rev-vdW-DF2 was 4.0 decades off, too high in 8, and misses). About half of those references are our estimates from the dose that saturates a face, whereas the calculation is for its best site. The 12 chances that H₂ or CH₄ reacts at a collision with a metal were 1.6 decades off, too high in 12, which passes (rev-vdW-DF2 was 1.0 decades off, too high in 10, and passes). The 43 full layers' densities were 27% off, which misses. On metals the outcome was right for 42 of 43 molecules that react on heating, and 18 of 27 that leave whole, which misses. Another 5 of its slowest cases hadn't ended. No rate was checked for a precursor of Mo, Ru or Hf, on a native oxide, or for any precursor on a layer. The SiO₂ slab isn't in its lowest form. The values here count from the slab as it was prepared, unless they say otherwise.", "definitions": "Energies are electronic ones, in eV, with no zero-point term. A binding energy, a top and a reaction energy count from the surface and the molecule apart, and are negative where they lie lower. A reaction's top is its highest saddle, or what stands in for one, and its products may lie higher still. Its barrier is that top above the whole molecule's bound state, as it's given. No barrier was searched between that state and the gas or a path's start, so the desorption barrier is taken as the binding's size. A reaction's values are those of the site where its path was followed, and its product may lie lower at another. A table of the fastest reaction's rates takes each method's own fastest at each temperature. A star marks what is bound to the surface, and ·H a molecule or ligand that has taken up a hydrogen.", "rates": {"about": "Rates are by transition-state theory, from each named method's energies on r²SCAN+rVV10's structures, with a value for each temperature. The spread is the range of the methods' logarithms. rev-vdW-DF2 and optB88-vdW are close kin, so their agreement shows little. Gases are ideal, with their translation, rigid rotation, symmetry number and spin. Calculated vibrations are r²SCAN+rVV10's harmonic ones, of the whole molecule and of the surface's light atoms that it engages. A small imaginary one counts as real, and any under 50 cm⁻¹ is raised to that. Estimated vibrations come from a rule of ours, which turns a gas's rigid motions into soft vibrations and is fitted to calculated ones, so their prefactors are only typical ones. On 919 calculated states, most of them outside that fit, it misses the free energy's thermal part by 12% on average (about 13-fold in a rate at 280 °C), and by far more with bulky ligands, so it's shifted to match a like calculated state where there is one. Where H₂ meets a precursor's fragment, the estimate for a top or an added product is instead the median of the like calculated ones, which misses those by 7% on average. Every site is taken to cover 0.2 nm², to match the calculated one, to ignore its neighbours and to trap each molecule that strikes it while it's empty. Desorption follows from that by detailed balance. “At once” marks a constant over kT/h, about 10¹³ s⁻¹, where this theory fails and no spread is given. A reaction's rate is how fast an unreacted site is converted for good, if that were its only reaction. A product can fall back until its by-product leaves, or until a further step uses it up, which is assumed to take a second. Only the time that a site spends unreacted is counted, so a rate can exceed that step's. An H atom that splits off an arriving molecule on a metal is assumed not to return. The rate includes the wait for a molecule, so it can't exceed the collisions, and methods that all reach that limit may still differ on the barrier. Tunnelling, other conformers and a weakly bound molecule's free gliding are left out, so the spread isn't the whole error. These are single steps on an ideal face, and not rates of growth.", "celsius": [150, 250, 350], "pressures_Pa": {"precursor": 10, "co-reactant": 100}}, "surfaces": {"Mo(110)": {"is": "bare Mo(110)", "work_function_eV": {"r²SCAN+rVV10": 4.74}}, "SiO₂": {"is": "amorphous SiO₂ with 4.1 OH per nm²", "note": "This is one patch of 1.5 nm² of one glass, whose sites differ from each other and from other patches'. It has strained small rings, and hollows about 5 Å deep.", "slab's_band_edges_from_the_vacuum_eV": {"r²SCAN+rVV10": {"highest_filled": -8.15, "lowest_empty": -1.93}, "HSE06-D3(BJ)": {"highest_filled": -9.09, "lowest_empty": -1.75}}}}, "precursor_on_the_clean_surfaces": {"Mo(110)": {"cell": "1.12 nm², 64 atoms before the gas, 3×3 k-points and 510 eV", "doubts": ["Some of these results are doubtful; see the notes after them."], "whole_molecule": {"held_by": "4 bonds between its Ru and the face's Mo and 8 bonds between its C and the face's Mo", "shortest_distances_Å": {"its Ru to the face's Mo": 2.45, "its C to the face's Mo": 2.17}, "its_most_stretched_bond": "Ru–C, by 68%", "bader_charge_of_the_bound_molecule_e": -1.86, "binding_energy_eV": {"r²SCAN+rVV10": -5.17, "rev-vdW-DF2": -4.7, "optB88-vdW": -4.54, "spread": "0.63 eV (12%)"}, "vibrations": "calculated", "desorption": {"log10_prefactor_per_second_at_250_C": 19.5, "log10_rate_constant_per_second": {"r²SCAN+rVV10": [-43.4, -31.4, -23.2], "rev-vdW-DF2": [-37.8, -26.9, -19.4], "optB88-vdW": [-36.0, -25.4, -18.2], "spread": [7.4, 6.0, 5.0]}}}, "fastest_reaction_by_r²SCAN+rVV10_at_250_C": {"equation": "Ru(C₆H₆)(chd) → C₁₂H₁₃Ru* + H*, by C–H scission", "doubts": ["Some of these results are doubtful; see the notes after them."], "sort": "scission of one of its C–H bonds", "lengths_at_its_top_Å": {"C–H, parting": 1.53}, "bader_charge_of_the_gas's_atoms_at_its_end_e": -2.86, "reaction_energy_eV": {"r²SCAN+rVV10": -5.28, "rev-vdW-DF2": -4.77, "optB88-vdW": -4.45, "spread": "0.83 eV (16%)"}, "vibrations": "calculated", "log10_prefactor_per_second_at_250_C": 13.0, "notes_on_the_results": {"doubts": ["Its reaction energy is that of a lower form of the product, to which no way was calculated."]}}, "other_reactions": [{"equation": "Ru(C₆H₆)(chd) → Ru(C₆H₆)* + chd*", "doubts": ["Some of these results are doubtful; see the notes after them."], "r²SCAN+rVV10": {"reaction_energy_eV": -5.19}, "notes_on_the_results": {"doubts": ["Its saddle is DFT's version of a proposed path's top, and wasn't joined to the reactants and the product, so a higher one may lie on the way.", "On its path the molecule comes near its periodic image, so the values include that contact."]}}], "notes_on_the_results": {"doubts": ["The bound molecule comes within 2.9 Å of its periodic image, so its energy includes that contact.", "The bound molecule has a bond far longer than in the gas (Ru–C, by 68%), so it's only loosely called whole. Its binding, and the barriers that count from it, are those of a molecule that has already opened or partly come apart."]}}, "SiO₂": {"cell": "1.45 nm², 101 atoms before the gas, 1×1 k-points and 540 eV", "whole_molecule": {"held_by": "no bond or hydrogen bond, going by distances", "shortest_distances_Å": {"its C to the face's H": 2.11}, "bader_charge_of_the_bound_molecule_e": 0.08, "binding_energy_eV": {"r²SCAN+rVV10": -1.08, "rev-vdW-DF2": -0.96, "optB88-vdW": -1.28, "HSE06-D3(BJ)": -1.19, "ωB97M-V": -1.16, "spread": "0.32 eV (30%)"}, "vibrations": "calculated", "desorption": {"log10_prefactor_per_second_at_250_C": 17.9, "log10_rate_constant_per_second": {"r²SCAN+rVV10": [6.6, 8.8, 10.2], "rev-vdW-DF2": [8.0, 9.9, 11.2], "optB88-vdW": [4.2, 6.8, 8.6], "HSE06-D3(BJ)": [5.3, 7.7, 9.3], "ωB97M-V": [5.6, 8.0, 9.6], "spread": [3.8, 3.1, 2.6]}}}, "fastest_reaction_by_r²SCAN+rVV10_at_250_C": {"equation": "O–H* + Ru(C₆H₆)(chd) → O–Ru(C₆H₆)(chd·H)*", "doubts": ["Its top is the highest structure on the lowest way through all that DFT's search calculated, and may be no true saddle.", "Some of these results are doubtful; see the notes after them."], "sort": "addition of the face's O–H to its chd ligand and its Ru", "lengths_at_its_top_Å": {"O–H, parting": 1.34, "H–C, forming": 1.45, "Ru–O, forming": 3.23}, "bader_charge_of_the_gas's_atoms_at_its_end_e": 0.79, "reaction_energy_eV": {"r²SCAN+rVV10": -1.37, "rev-vdW-DF2": -1.22, "optB88-vdW": -1.64, "HSE06-D3(BJ)": -1.33, "ωB97M-V": -1.46, "spread": "0.42 eV (31%)"}, "vibrations": "calculated", "log10_prefactor_per_second_at_250_C": 12.4, "notes_on_the_results": {"doubts": ["An approximate top stands in for its transition state, so its rate is rough. By r²SCAN+rVV10 at 250 °C its product mostly falls back, so its rate rests on the assumed further step, and would be higher if that is quicker."]}}, "other_reactions": [{"equation": "O–H* + Ru(C₆H₆)(chd) → O–Ru(chd)(C₆H₆·H)*", "doubts": ["Some of these results are doubtful; see the notes after them."], "r²SCAN+rVV10": {"reaction_energy_eV": -0.51}, "notes_on_the_results": {"doubts": ["At 250 °C its product mostly falls back.", "Another proposed path, which might be lower, came to nothing in DFT.", "A path with a saddle 0.33 eV lower was passed over, for its poorer product or its other stages.", "Its reaction energy is that of a lower form of the product, to which no way was calculated."]}}, {"equation": "Ru(C₆H₆)(chd) → Ru(C₆H₆)* + chd, with further changes of bonds", "doubts": ["Its rate, and any one energy for its whole equation, let the by-product leave as the product takes its settled form, which has more bonds to the face. No barrier to that was searched for, so the rate is an upper limit."], "r²SCAN+rVV10": {"reaction_energy_with_the_by_product_in_the_gas_eV": 1.05}, "notes_on_the_results": {"doubts": ["Bonds other than its own changed too, and the energies include that."]}}]}}, "co_reactant_on_the_clean_surface": {"Mo(110)": {"cell": "1.12 nm², 64 atoms before the gas, 3×3 k-points and 510 eV", "whole_molecule": {"held_by": "2 bonds between its H and the face's Mo", "shortest_distances_Å": {"its H to the face's Mo": 1.88}, "its_most_stretched_bond": "H–H, by 17%", "bader_charge_of_the_bound_molecule_e": -0.17, "binding_energy_eV": {"r²SCAN+rVV10": -0.5, "rev-vdW-DF2": -0.4, "optB88-vdW": -0.35, "spread": "0.15 eV (30%)"}, "vibrations": "calculated", "desorption": {"log10_prefactor_per_second_at_250_C": 14.5, "log10_rate_constant_per_second": {"r²SCAN+rVV10": [9.2, 10.2, 10.9], "rev-vdW-DF2": [10.3, 11.1, 11.7], "optB88-vdW": [10.9, 11.6, 12.1], "spread": [1.7, 1.4, 1.2]}}}, "fastest_reaction_by_r²SCAN+rVV10_at_250_C": {"equation": "H₂ → H* + H*", "sort": "scission of its H–H bond", "lengths_at_its_top_Å": {"H–H, parting": 1.06}, "bader_charge_of_the_gas's_atoms_at_its_end_e": -0.98, "barrier_eV": {"r²SCAN+rVV10": 0.05, "rev-vdW-DF2": 0.07, "optB88-vdW": 0.08, "spread": "0.03 eV"}, "top_eV": {"r²SCAN+rVV10": -0.45, "rev-vdW-DF2": -0.34, "optB88-vdW": -0.27, "spread": "0.18 eV (40%)"}, "reaction_energy_eV": {"r²SCAN+rVV10": -1.62, "rev-vdW-DF2": -1.41, "optB88-vdW": -1.33, "spread": "0.29 eV (18%)"}, "vibrations": "calculated"}, "log10_rate_of_the_fastest_reaction_per_site_per_second": {"r²SCAN+rVV10": [6.3, 6.2, 6.2], "rev-vdW-DF2": [6.3, 6.2, 6.1], "optB88-vdW": [6.2, 6.2, 6.1], "spread": [0.1, 0.0, 0.1]}}}, "comparison": {"about": "These are calculated steps on ideal slabs, and no forecast of whether or where a film grows, even where the methods agree. A rule that we built on such steps called 22 of 50 published cases of selective deposition rightly (44%), where always saying “no selectivity” gets 25. What follows comes from the same states as the rates above. The precursor's uptake is how often an empty site gains it for at least a second. Where the bound molecule stays that long, every collision is assumed to count, less any that a calculated saddle before that state turns back. Otherwise it's the collisions times the chance of its likeliest reaction that leaves its central atom there. It has a range where a product can fall back or carry that atom off, or where the whole molecule, if it ignored its neighbours, would fill most sites but leaves within a second, as the further step that uses that state up takes a second or no time. Where r²SCAN+rVV10 has a by-product leave within that second, its calculated exit is the further step, and gives no range.", "log10_of_the_precursor's_uptake_on_Mo(110)_over_that_on_SiO₂": {"r²SCAN+rVV10": ["0.0 to 4.2", "0.0 to 7.1", "0.1 to 9.0"], "rev-vdW-DF2": ["0.0 to 6.0", "0.0 to 8.6", "0.3 to 10.3"], "optB88-vdW": ["0.0 to 1.1", "0.0 to 4.5", "0.0 to 6.9"], "spread": [4.9, 4.1, 3.4]}, "at_250_C": "By r²SCAN+rVV10, on Mo(110) the precursor binds by 5.2 eV and stays, and is assumed to be taken up at every collision, which is an upper limit, as any barrier on its way in is left out. On Mo(110) its bound state already has a bond far longer than in the gas, and so is partly reacted. On SiO₂ the precursor is taken up by reacting (O–H* + Ru(C₆H₆)(chd) → O–Ru(C₆H₆)(chd·H)*), at very roughly 10^-3 s⁻¹, or at very roughly 10^4 s⁻¹ if that product, which can fall back, is used up at once. On SiO₂ the top is approximate, so the rate is rough. On SiO₂ that reaction may have an easier way than the one that is given, so the rate may be too low. Its calculated uptake is left undecided between the two by all 3 methods."}, "run_times": {"about": "Measured hours of all the calculations that this pair draws on, most of which other records share. A card is a GPU.", "programs": ["dft", "dft", "PET-MAD-S 1.6.0", "dft-python", "simple-dftd3 1.7"], "r²SCAN+rVV10": {"core_hours": 1263.71, "card_hours": 0.15}, "rev-vdW-DF2": {"core_hours": 46.33}, "optB88-vdW": {"core_hours": 42.44}, "HSE06-D3(BJ)": {"core_hours": 22.27, "card_hours": 0.12}, "ωB97M-V": {"core_hours": 101.59, "card_hours": 0.22}, "searches, and other runs": {"core_hours": 366.78, "card_hours": 0.29}}}